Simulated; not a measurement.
{"fragment": "CH4", "formula": "CH4", "covered_by": "CH3*, 8 in the cell, or 7.1 a nm²", "face": "Mo(110)", "about": "Part of a network of reactions for the thermal atomic layer deposition of Mo on itself. The slab was cut from the crystal at rev-vdW-DF2's lattice (a = 3.149 Å), and is 6.7 Å thick, with its lowest 50% of atoms held. In rev-vdW-DF2's tests of this slab with Cl, CO and an adatom, a finer k-mesh than the energies' moved an energy of adsorption by up to 0.03 eV (1.5%), a wider cell (where the site was the same) by 0.02 eV (0.8%), and more held layers by 0.02 eV (0.9%), where the percentages are of those energies' mean size. ", "method": "Plane-wave PAW DFT in our DFT code. rev-vdW-DF2 made the structures and vibrations, from starts that learned potentials proposed, and r²SCAN+rVV10, optB88-vdW and RPBE are single points on those structures. optB88-vdW is close kin to rev-vdW-DF2, so their agreement shows little. RPBE has no dispersion, so it binds large fragments too weakly, to the slab and to each other. A star marks what is adsorbed. Energies are electronic, with no zero-point energy unless they say so. PET-MAD ran with D3 dispersion. The slab is Mo64, with its lowest 32 atoms held, in a cell of 1.12 nm² by 25 Å, with a dipole correction. Its k-mesh is 2×2 shifted for structures and 3×3 for energies, which are extrapolated from a Gaussian smearing of 0.2 eV. Each energy had a search for lower electronic states. rev-vdW-DF2's also tested for a magnet, and the other methods have spin only where it found one. In a bond or a structure the slab's atoms are marked (s) and the layer's (l), and z is from the slab's highest atom under the layer alone. Atoms count as bonded within 1.22 times the sum of their covalent radii plus 0.1 Å, and hollows of different stacking aren't told apart. Wavenumbers are with the slab held still, so by the reduced mass the stretch of a bond to one of its atoms is too low, by up to about half where that atom is much the lighter. The layer is held still too, so the stretch of a heavy atom's bond to one of its light atoms can be several times too low. The layer's copies are spectators, and whatever the equation names is added to them. Every structure has that same count, which stay whole on the slab but are arranged anew, and its energy is taken against the layer alone, as its own search arranged it, which needn't be the lowest way. What is added can squeeze the spectators into the rest of a small cell, which can cost more than on a wide face at this coverage. Only a metal atom that is added, bare or in a complex, may bond to spectators, and not if one of its ligands is their like. Any other bond to one counts as another species, and so as another step. Whether such a layer would form, or last at a process's temperature, isn't tested here.", "the_layer_alone_in_rev-vdW-DF2": {"copies_by_their_bonds": {"C to 2 Mo; H to 1 Mo": 3, "C to 3 Mo": 3, "C to 2 Mo": 2}}, "known_errors": ["Against 9 binding energies of H, O and small molecules on Ru, Rh and Ir, derived from measurements, the mean absolute error was 0.33 eV (29% of the mean size) in rev-vdW-DF2, 0.49 (43%) in r²SCAN+rVV10, 0.33 (29%) in optB88-vdW and 0.29 (25%) in RPBE. In rev-vdW-DF2, all of them were too strong. RPBE's error is mostly that of NH₃ and two alkanes, which it binds too weakly or not at all. In rev-vdW-DF2, 7 differences between them of over 0.2 eV (0.61 on average) were 25% off, and 100% had the right sign. So rev-vdW-DF2 missed our pass mark (0.2 eV and 25%, with differences under 50% off and 85% right in sign). Trends between faces are barely tested. No measured case had a halogen, a precursor or a large ligand, or was on Mo or a compound.", "That check is of clean faces. Among spectators only two values were checked, water's binding among O on Ru and CO's barrier to burning among O on Rh (with 0.44 of a layer, against the measured 0.5), and the mean absolute error was 0.18 eV (20% of the mean size) in rev-vdW-DF2, 0.33 (37%) in r²SCAN+rVV10, 0.18 (21%) in optB88-vdW and 0.27 (30%) in RPBE. These are too few for a pass.", "A lower arrangement may exist. A fragment that is no step's reactant has seldom had such a start.", "Of 161 random states and tops on covered faces, a search twice as long from another seed found one lower by over 0.1 eV for 29 (18%), by 1.12 eV at most, and only a higher one for 25. It found one for 1 of the 2 that had none.", "In 14 random cases with no spin in the narrower cells, VASP's r²SCAN+rVV10 gave the saddles' heights over their two ends within 0.008 eV of this program's on average (1.0% of their mean size), and 0.04 eV at worst."], "search": "The learned potential PET-MAD relaxed 72 starts, and then 32 changes to the lowest. Another learned potential relaxed the lowest again. DFT relaxed 5 of the proposed structures.", "reaction": "CH4(g) → CH4*", "its_energy_eV": {"covered": {"rev-vdW-DF2": -0.1, "r²SCAN+rVV10": -0.16, "optB88-vdW": -0.08, "RPBE": 0.29, "range": "0.45 eV, 286% of their mean size (0.08 eV without RPBE)", "signs": "differ, but only by RPBE's"}, "clean": {"rev-vdW-DF2": -0.12, "r²SCAN+rVV10": -0.16, "optB88-vdW": -0.16, "RPBE": 0.08}}, "rise_from_the_clean_face_eV": {"rev-vdW-DF2": 0.02, "r²SCAN+rVV10": 0.0, "optB88-vdW": 0.08, "RPBE": 0.2, "range": "0.20 eV, of values near zero (0.08 eV without RPBE)", "signs": "too near zero to tell"}, "in_rev-vdW-DF2": {"bonded": "it lies clear of the slab", "bonded_on_the_clean_face": "no bond to the slab", "bonds_to_the_slab_Å": "none, and the nearest contact is 3.55 Å", "own_bonds_Å": {"C1–H2": 1.1, "C1–H3": 1.1, "C1–H4": 1.1, "C1–H5": 1.1}, "bader_charge_e": -0.02, "bader_charges_e": {"C1": -0.01, "H2": -0.0, "H3": -0.01, "H4": -0.0, "H5": -0.0}, "work_function_eV": {"the_layer_alone": 3.7, "with_it": 3.64}, "wavenumbers_cm-1": "36 43 53 63 95 160 1285 1287 1293 1503 1507 2928 3028 3048 3051", "to_the_nearest_spectators_Å": ["H3–H(l) 2.35", "H3–H(l) 2.41", "H3–H(l) 2.51"], "structure_Å": "C1 0.00 0.00 4.25; H2 0.83 0.61 4.63; H3 0.08 -0.08 3.16; H4 0.05 -1.00 4.70; H5 -0.95 0.47 4.51; H(l) -1.81 -0.87 2.00; H(l) 2.16 -0.42 2.00; H(l) 0.34 2.18 2.10"}, "run_times": ["a search for a fragment's layers with the learned potential PET-MAD (128 atoms): 2,259 s on 16 vCPUs (AMD EPYC).", "anneals by molecular dynamics, and relaxations with a learned potential, and not DFT (96 atoms): 105 s on one shared H100.", "relaxations with a learned potential, and not DFT, 2 runs (96 to 101 atoms): 1 s each on one shared H100.", "rev-vdW-DF2 relaxation of a slab in our DFT code, 9 runs (96 to 101 atoms): 73 to 531 s each on 16 vCPUs (AMD EPYC, Intel Xeon).", "rev-vdW-DF2 single point on a slab in our DFT code, with a search for lower electronic states, 3 runs (96 to 101 atoms): 22 to 298 s each on 16 vCPUs (AMD EPYC).", "a search for a fragment's poses with the learned potential PET-MAD (69 atoms): 57 s on 16 vCPUs (AMD EPYC).", "a search for a fragment's poses among spectators with the learned potential PET-MAD (101 atoms): 327 s on 16 vCPUs (Intel Xeon).", "r²SCAN+rVV10 single point on a slab in our DFT code, with a search for lower electronic states, 2 runs (96 to 101 atoms): 133 to 255 s each on 16 vCPUs (AMD EPYC, Intel Xeon).", "optB88-vdW single point on a slab in our DFT code, with a search for lower electronic states, 2 runs (96 to 101 atoms): 44 to 60 s each on 16 vCPUs (AMD EPYC, Intel Xeon).", "RPBE single point on a slab in our DFT code, with a search for lower electronic states, 2 runs (96 to 101 atoms): 36 to 52 s each on 16 vCPUs (AMD EPYC).", "rev-vdW-DF2 force constants of an adsorbate by finite differences in our DFT code (101 atoms): 1,072 s on 16 vCPUs (Intel Xeon)."]}